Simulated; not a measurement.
{"formula": "Ag2CrO4", "space_group": "Fddd", "property": "effective masses", "method": {"name": "r²SCAN without spin–orbit coupling or phonons, as the bare bands' conductivity masses, averaged over each edge's carriers at 300 K", "program": "The DFT code and BoltzTraP2 26.3.1", "known_error": "We have no test on the edges of a gap that may lie between d levels, whose masses depend strongly on the functional."}, "notes": ["A carrier's mass is the harmonic mean over directions.", "The distance to the next band is the least at one k-point, among the states within 0.1 eV of the edge."], "caution": "Some of these results are doubtful; see the notes after them.", "values": {"electron_mass_mₑ": 1.2, "electron_masses_by_direction_mₑ": {"along b": 0.74, "along a": 1.5, "along c": 2.3}, "electron_density_of_states_mass_mₑ": 1.3, "effective_density_of_conduction_states_at_300_K_per_cm3": 3.7e+19, "conduction_bottom_at": "Γ", "distance_to_the_next_conduction_band_eV": 0.65, "hole_mass_mₑ": 1.7, "hole_masses_by_direction_mₑ": {"along b": 1.2, "along a": 1.3, "along c": 5.5}, "hole_density_of_states_mass_mₑ": 1.9, "effective_density_of_valence_states_at_300_K_per_cm3": 6.4e+19, "valence_top_at": "Γ", "distance_to_the_next_valence_band_eV": 0.07}, "structure": {"origin_choice": 2, "cell": {"a": 6.415, "b": 9.897, "c": 12.155}, "sites": [["Ag", "16f", 0.125, 0.471, 0.125], ["Cr", "8a", 0.125, 0.125, 0.125], ["O", "32h", 0.0244, 0.2761, 0.4517]], "relaxed_in": "r²SCAN", "starting_structure": "a calculated one from the Open Quantum Materials Database"}, "ground_state": {"method": "r²SCAN", "program": "dft", "energy_above_hull_meV_per_atom": 8, "magnetic_order": "none"}, "notes_on_the_results": {"notes": ["The gap of these bands, 0.73 eV, is well under HSE06's with spin–orbit coupling, 1.65, but HSE06 can overstate the gaps of such compounds, so either may be the nearer.", "The remaining notes are on the crystal's structure and ground state.", "The crystal lies 8 meV per atom above another structure of this formula, one built by analogy with a form of Ag₂MoO₄, in space group Fd-3m.", "Another structure of this formula, a measured one (COD 1509782) in space group Pnma, lies 6 meV per atom below the crystal.", "At its size, the gap in r²SCAN is typically 20 to 40% too narrow, by our tests, and can be under half the real one."]}, "run_times": {"this_property": ["r²SCAN single point with band energies, 5 runs (14 atoms, 135 k-points): from 5 s (bands at 64 k-points) to 18 s (bands at 320 k-points) on 16 vCPUs, summing to 64 s.", "BoltzTraP2, band interpolation and Boltzmann transport (14 atoms, 4 bands, 328 irreducible k-points): 5 s on 4 vCPUs (AMD EPYC).", "Together these used 17 vCPU-minutes."]}}